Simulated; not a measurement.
{"formula": "CaZnO2", "space_group": "Pna2_1", "property": "point defect", "of": {"defect": "Yb on Ca's site"}, "method": {"name": "r²SCAN supercell at one k-point, searched from several starting structures in PBEsol, corrected for its size, and set against HSE06's band edges", "program": "VASP 6.6.1, with our DFT code for the band edges and the permittivity, and pydefect 0.10.1 for the correction", "known_error": "Levels of a 4f shell weren't checked against measurement, but in r²SCAN Eu's lay 1.1 and 2.9 eV nearer the valence band, in two crystals, than an empirical model of spectra puts them; formation energies were 0.5 eV off for Schottky and Frenkel pairs, nearly all in halides, and a like calculation of neutral oxygen vacancies was 0.8 eV off."}, "notes": ["Charges from +4 to −2 were calculated, in a supercell of 64 atoms whose images lie 10.3 Å apart. There, at one mean-value k-point, away from Γ, VASP relaxed 23 defect structures with PBEsol, and then, with r²SCAN, the best at each charge that the defect held. A relaxation stops, often at its first step in the second functional, once it is predicted to gain under 4 meV more in the first or 8 meV in the second, and that gain is counted. One that runs out of steps may have up to 50 meV left. The size correction (after Kumagai and Oba) uses a static permittivity of 7.2 to 11.1 by axis.", "An electron that might trap itself beside it wasn't sought. Only the nearest neighbours are listed, so longer bonds may be left out.", "The remaining notes are on the crystal's structure and ground state.", "The gap in r²SCAN is typically 20 to 30% too narrow, by our tests."], "caution": "Some of these results are doubtful; see the notes after them.", "values": {"stable_charges": null, "transition_levels": null, "formation_energy_with_fermi_level_at_valence_band_top_eV": null, "formation_energy_with_fermi_level_in_mid_gap_eV": null}, "structure": {"cell": {"a": 6.136, "b": 7.158, "c": 5.151}, "sites": [["Ca", "4a", 0.1047, 0.1218, 0], ["Zn", "4a", 0.0729, 0.6293, 0.019], ["O", "4a", 0.047, 0.6073, 0.4016], ["O", "4a", 0.1031, 0.1405, 0.4508]], "relaxed_in": "r²SCAN", "starting_structure": "a calculated one from the Alexandria database"}, "ground_state": {"method": "r²SCAN", "program": "our DFT code", "energy_above_hull_meV_per_atom": 91, "magnetic_order": "none"}, "notes_on_the_results": {"notes": ["The band edges are HSE06's, by our DFT code, 3.8 eV apart. Aligned by the mean electrostatic potential, HSE06's valence-band top lies 0.80 eV below r²SCAN's, and its conduction-band bottom 0.34 eV above r²SCAN's, whose gap is 2.71 eV with the supercell's settings. Unless it is said below, a deep level stays put while those edges move, so its depth changes by that edge's shift.", "The defect's levels aren't settled, since at a charge of +4, +3, +2 and +1 a run didn't finish or didn't settle.", "The study goes on without counting those runs of the defect, so none of the numbers below is settled. That leaves no calculated state at a charge of +4 and +3, though one there may be stable. It may lie far lower, so any formation energy below may be far too high, and any charge beyond those that were calculated is a guess. As the Fermi level rises through the gap, the defect's charge goes from +1 to 0. (+1/0) lies 2.98 eV above the valence-band top and 0.86 eV below the conduction-band bottom.", "At a charge of 0, it has 4 O at 2.18 to 2.25 Å, where Ca had 4 O at 2.20 to 2.33 Å. At a charge of +1, with one unpaired electron and 93% of the atoms' spin on one Yb, it has 5 O at 2.13 to 2.45 Å, where Ca had 4 O at 2.20 to 2.33 Å.", "Formation energy, not settled: −0.61 eV with the Fermi level in mid-gap (−2.53 eV at the valence-band top and 0.45 eV at the conduction-band bottom), under the conditions of growth that favour the defect most, with chemical potentials, counted from the elements at 0 K, of −3.76 eV for Yb and −3.16 eV for Ca, in equilibrium with elemental Zn, solid CaO from the Materials Project, solid ZnO from the Materials Project and solid Yb₂O₃ from the Materials Project. Where the energy is below zero, the defect would form until it had moved the Fermi level. These energies put the crystal 91 meV per atom above its competing phases of other formulas, so it is taken as level with them, which narrows the chemical potentials' range or fixes them.", "At a charge of 0 the defect can capture a hole from the valence-band top, which frees 2.98 eV. Its luminescence isn't settled, since its levels aren't, so these numbers are only for information. The atoms then move, by 3.8 amu^½ Å in mass-weighted distance, and give 0.73 eV to phonons, so the emission peaks at 2.25 eV. Of that relaxation, 0.29 eV is the correction for the cell's size, mostly for the ions' polarisation beyond it. The motion and its forces are only those within the cell. By the forces that set off that motion, the phonons' mean energy is 40 meV, and so the Huang–Rhys factor is 18. That makes the band 0.40 eV wide at half its height in the cold, and 0.50 eV at 300 K. The two states' parabolas cross 1.7 eV up, which is the classical barrier to capture without light. Any error in HSE06's gap passes into these energies.", "At a charge of +4, +3, +2 and +1 at least one starting structure didn't settle, or rearranged the whole cell, and is left out. Where Yb has a partly filled d or f shell, its levels are less sure, since r²SCAN misplaces such a shell. Spin–orbit coupling is left out, though it is strong in the f shell of Yb.", "The remaining notes are on the crystal's structure and ground state.", "Another structure of this formula, one built by analogy with a form of SrZnO₂, in space group Pnma, lies 57 meV per atom below the crystal."]}, "run_times": {"this_property": ["Our DFT code, r²SCAN single point (16 atoms, 48 k-points): 12 s on 4 vCPUs (AMD EPYC).", "Our DFT code, HSE06 single point with band energies (16 atoms, 54 k-points, bands at 1 k-point): 81 s on 16 vCPUs (AMD EPYC).", "Our DFT code, r²SCAN single point with band energies (16 atoms, 96 k-points, bands at 4 k-points): 17 s on 4 vCPUs (AMD EPYC).", "Our DFT code, r²SCAN DFPT Γ-point phonons, permittivity and Born charges with their ground state (16 atoms, 72 k-points, further k-points of its own for the field's response): 51 s on 16 vCPUs (AMD EPYC).", "pydefect, finite-size charge corrections, 16 runs: 2 to 4 s each on 4 vCPUs, summing to 35 s.", "Its runs, timed or not, include those on the perfect crystal, and any on an element, but not those behind its hull of competing phases."]}}